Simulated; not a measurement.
{"formula": "NbP", "space_group": "I4_1md", "property": "dilute substitutional solute", "of": {"solute": "Y"}, "method": {"name": "r²SCAN supercell, relaxed in a fixed cell and corrected for its strain", "program": "dft", "known_error": "In pure non-magnetic metals, plain r²SCAN missed 22 measured heats of solution by 0.13 eV on average and up to 0.5, 32 changes of volume by 0.6 Å³ and up to 3.8, with transition metals' the worst, and 18 bindings with a vacancy by 0.07 eV and up to 0.2, and all three heats at saturation were 0.3 to 0.7 eV too high; no compound was checked."}, "notes": ["One atom of Y took the place of one of Nb or P in a supercell of 48 atoms that repeats every 9.4 Å, and the atoms were relaxed in the fixed cell. Each of two unlike sites was calculated.", "No site between the atoms was calculated. Each relaxation kept its starting symmetry, so a lower form with less would have been missed. Zero-point motion and the entropy of vibrations are left out."], "caution": "Some of these results are doubtful; see the notes after them.", "structure": {"cell": {"a": 3.34, "c": 11.449}, "sites": [["Nb", "4a", 0, 0, 0], ["P", "4a", 0, 0, 0.4171]], "relaxed_in": "r²SCAN", "starting_structure": "a calculated one from the Materials Project"}, "values": {"replaces": "Nb", "heat_of_solution_from_its_element_eV": -0.94, "chemical_potential_of_the_replaced_atom_for_that_heat_from_its_element_eV": -2.11, "heat_of_solution_at_saturation_eV": 2.7, "change_of_volume_Å3_per_solute_atom": 11.4}, "ground_state": {"method": "r²SCAN", "program": "dft", "energy_above_hull_meV_per_atom": 0, "magnetic_order": "none"}, "notes_on_the_results": {"notes": ["Its heat of solution on Nb is −0.94 eV, counted from hcp Y (space group P6_3/mmc, ferromagnetic in r²SCAN, unlike the real metal; the moments lower it by about 40 meV per atom), so dissolving it gives off heat. That is for the growth of the host that favours the solute most, with a chemical potential, counted from the element at 0 K, of −2.11 eV for Nb, in equilibrium with solid NbP₂ from the Materials Project. It would be 4.51 eV on P, in the growth that favours each. At saturation the heat on Nb is 2.70 eV, with chemical potentials, counted from the elements at 0 K, of −2.15 eV for Y and −0.62 eV for Nb, in equilibrium with solid YP from the Materials Project. The higher that is, the less dissolves.", "Relaxing moves the nearest atoms: 6 P by 0.11 Å outwards on average. By the cell's stress and the host's bulk modulus, each atom of Y would swell the crystal by 11.4 Å³, or 72% of a mean atom's volume. For the fixed cell's strain, 0.07 eV has been taken off its energy there. For so large a misfit, larger cells changed the heats by up to 0.2 eV in our tests. No moment was put on the solute.", "Only the neutral solute was calculated. The host's bands only touch or overlap slightly, so the real crystal may have a gap, and a charged solute may then cost less.", "The remaining notes are on the crystal's structure and ground state.", "The ground state's bands, in r²SCAN, touch or overlap only slightly, and that functional can close a real gap."]}, "run_times": {"this_property": ["Choice of a supercell: 3 s on 16 vCPUs (AMD EPYC).", "r²SCAN single point, 7 runs: from 11 s (4 atoms, 2,304 k-points) to 4.8 min (48 atoms, 192 k-points) on 16 vCPUs, summing to 9.3 min.", "r²SCAN relaxation in a fixed cell, 4 runs (48 atoms, 3×3×3 k-mesh): from 22 s (4 steps) to 45 s (8 steps) on 16 vCPUs (AMD EPYC), summing to 2.1 min.", "Together these used 3.1 vCPU-hours.", "Its runs, timed or not, include those on the perfect crystal, but not any shared ones behind its elements' energies and its competing phases."]}}